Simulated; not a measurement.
{"formula": "BaFe2Se3", "space_group": "Pmc2_1", "property": "piezoelectric response", "method": {"name": "r²SCAN+rVV10, from the Berry phases and stresses of strained cells, the Born charges and the vibrations at Γ, at 0 K, with those charges from Berry phases, and with the electronic permittivity in PBEsol+U (U = 3.5 eV on Fe), in its magnetic order", "program": "dft", "known_error": "In our tests of r²SCAN on three crystals like wurtzite, d₃₃ was 2 to 20% from the measured one, and a soft crystal's coefficients, or those whose electrons' and atoms' parts largely cancel, can be much further off; none of those tests was on a magnet."}, "notes": ["The coefficients are the independent ones of one domain, in Voigt's notation, with x along a and y in the plane of a and b. e is for a held strain, and d for a free crystal. Both change sign in the inverted crystal.", "The remaining notes are on the crystal's structure and ground state.", "Without a U, the gap in r²SCAN+rVV10 of a compound with moments on an open d shell can be several times too narrow.", "r²SCAN+rVV10 can choose the wrong magnetic order, or give one to a crystal that really has none."], "caution": "Some of these results are doubtful; see the notes after them.", "structure": {"cell": {"a": 5.374, "b": 9.146, "c": 12.08}, "sites": [["Ba", "2a", 0, 0.2239, 0], ["Ba", "2b", 0.5, 0.2711, 0.3681], ["Fe", "4c", 0.2638, 0.1114, 0.6797], ["Fe", "4c", 0.2647, 0.3971, 0.6956], ["Se", "2a", 0, 0.0608, 0.2775], ["Se", "2a", 0, 0.2676, 0.5656], ["Se", "2a", 0, 0.4838, 0.3292], ["Se", "2b", 0.5, 0.0115, 0.0403], ["Se", "2b", 0.5, 0.2396, 0.8267], ["Se", "2b", 0.5, 0.4248, 0.093]], "relaxed_in": "r²SCAN+rVV10", "starting_structure": "a measured one from the Crystallography Open Database"}, "values": {"largest_longitudinal_e_C_per_m2": 0.27, "largest_longitudinal_d_pC_per_N": 7.3, "largest_shear_d_pC_per_N": 7.1, "size_of_hydrostatic_d_pC_per_N": 4.0, "largest_longitudinal_g_mV_m_per_N": 39.5, "largest_thickness_coupling_k2_percent": 0.8, "largest_shear_thickness_coupling_k2_percent": 0.6, "largest_clamped_film_e31f_C_per_m2": 0.21, "largest_harvesting_figure_GPa": 0.23, "e_C_per_m2": {"e15": -0.12, "e24": -0.11, "e31": 0.05, "e32": -0.06, "e33": -0.27}, "d_pC_per_N": {"d15": -6.1, "d24": -4.7, "d31": 2.7, "d32": 0.6, "d33": -7.3}, "elastic_constants_GPa": {"C11": 87.5, "C12": 34.2, "C13": 27.8, "C22": 61.8, "C23": 26.3, "C33": 49.5, "C44": 22.6, "C55": 19.2, "C66": 24.7}}, "ground_state": {"method": "r²SCAN+rVV10", "program": "dft", "energy_above_hull_meV_per_atom": 0, "magnetic_order": "antiferromagnetic"}, "notes_on_the_results": {"notes": ["Those differ slightly, which adds to the error of any difference between the runs, and can by itself fail a check.", "Perturbation theory here doesn't take r²SCAN with spin, so the electronic permittivity, on which k² and g rest in part, is PBEsol+U's. HSE06 gave no electronic permittivity. The electrons, or their response, did not reach self-consistency. So PBEsol stood in for HSE06, with a U of 3.5 eV on Fe. In our tests PBEsol+U's value was 8 to 34% above HSE06's in seven magnets, and 81% in one with a narrow gap, so it doesn't compare well with another crystal's in HSE06.", "The longitudinal e is largest in size along c, at −0.27 C/m². Of that, −0.01 comes from the electrons with the atoms held, and −0.26 from the atoms' shifts, to which the vibration at 33 cm⁻¹ (54% Se, 33% Ba and 13% Fe, by kinetic energy) gives −0.32.", "A plate's most nearly longitudinal thickness vibration has a coupling k² of up to 0.8%, with the plate's normal along c. Along it, the static permittivity with the cell held is 20.6, and the stiffness against stretching is 50 GPa. A shear thickness vibration's k² is up to 0.6%, with the normal along (x, y, z) = (0.67, 0.00, 0.74). Its motion is along (x, y, z) = (−0.60, 0.00, 0.80), with an e of 0.14 C/m² in size and a stiffness at zero field of 18.5 GPa. The static permittivity along that normal is 22.2.", "In a film that its substrate holds in the plane, the transverse coefficient e₃₁,f, which is the charge on its faces for a stretch in the plane, is up to 0.21 C/m² in size, with the film's normal along c. With that normal, e₃₁,f is +0.21 C/m² for a stretch along (x, y, z) = (1.00, 0.00, 0.00), against +0.08 for one across that. Of the +0.21, +0.05 comes from the electrons with the atoms held, and +0.16 from the atoms' shifts, to which the vibration at 33 cm⁻¹ (54% Se, 33% Ba and 13% Fe, by kinetic energy) gives +0.32. The harvesting figure e₃₁,f²/ε is up to 0.23 GPa, with the normal along c, where the film's relative permittivity is 20.8.", "In size, the largest longitudinal d is 7.3 pC/N, along c. The largest voltage coefficient g of a plate with electrodes on its faces, which is d over the free crystal's permittivity, both along its normal, is 39.5 mV m/N, along c. The largest shear coefficient of any cut is 7.1 pC/N in size, with the field along (x, y, z) = (0.77, 0.00, 0.64), and the shear in a plane that contains the field. The hydrostatic coefficient, which is the polarisation that an equal pressure on all sides gives, is 4.0 pC/N in size. For a field along the polar axis, in whichever sense gives the larger result, the least of the three principal strain coefficients is −2.7 pC/N.", "A comparison in PBEsol, with a U of 3.5 eV on Fe, without dispersion forces, on the crystal relaxed again, gave no result. This cell's response would need more memory than we allow. That relaxation, and any run in PBEsol with phonons or Berry phases, count in this record's times, but not in its values.", "The remaining notes are on the crystal's structure and ground state.", "The crystal's relaxation began in space group Pnma with 24 atoms in the primitive cell, and didn't keep that symmetry."]}, "run_times": {"this_property": ["r²SCAN+rVV10 finite-difference Γ-point phonons with their ground state (48 atoms, 3×3×3 k-mesh, spin-polarised): 2.0 h on 16 vCPUs (Intel Xeon).", "r²SCAN+rVV10 single point with Berry-phase polarisation, 52 runs (48 atoms, 48 k-points, spin-polarised): 59 s to 11 min each on 16 vCPUs, summing to 4.2 h.", "HSE06 single point (48 atoms, 8 k-points, spin-polarised): 5.3 min on 16 vCPUs (Intel Xeon).", "HSE06 DFPT permittivity and Born charges with their ground state, stopped by an error, 2 runs (48 atoms, 8 k-points, spin-polarised): 4.3 to 4.8 h each on 32 vCPUs (Intel Xeon).", "PBEsol+U single point, 2 runs (48 atoms, spin-polarised): 32 s (16 k-points) and 82 s (36 k-points) on 16 vCPUs.", "PBEsol+U single point with band energies, 3 runs (48 atoms, 36 k-points, spin-polarised): from 2.9 min (bands at 10 k-points) to 11 min (bands at 47 k-points) on 16 vCPUs (Intel Xeon), summing to 18 min.", "PBEsol+U DFPT permittivity and Born charges with their ground state (48 atoms, 3×3×3 k-mesh, 4×4×4 k-mesh for the field's response in a reduced basis, spin-polarised): 72 min on 32 vCPUs (Intel Xeon).", "PBEsol+U relaxation, 2 runs (48 atoms, 16 k-points, spin-polarised): 4.0 min (2 steps) and 11 min (9 steps) on 16 vCPUs (AMD EPYC).", "PBEsol+U single point, 2 runs (48 atoms, spin-polarised): 4.5 min (36 k-points) and 7.6 min (48 k-points) on 16 vCPUs (AMD EPYC).", "PBEsol+U single point with band energies, 3 runs (48 atoms, 36 k-points, spin-polarised): from 5.1 min (bands at 10 k-points) to 14 min (bands at 47 k-points) on 16 vCPUs (AMD EPYC), summing to 29 min.", "PBEsol+U DFPT Γ-point phonons, permittivity and Born charges with their ground state, out of memory (48 atoms, 3×3×3 k-mesh, spin-polarised): 4.8 min on 16 vCPUs (AMD EPYC).", "Together these used 450 vCPU-hours."]}}